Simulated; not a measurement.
{"formula": "NbS2Cl2", "space_group": "C2/m", "property": "relaxed structure and ground state", "method": {"name": "PBE", "program": "dft", "in_general": "The crystal is relaxed with density functional theory in a plane-wave PAW code, using PBE, a GGA functional, with spin. DFT starts from a learned potential's guess (PET-MAD or PET-OMat) where that lies near the starting structure, and from the starting structure too where the guess goes far. A few collinear magnetic orders are tried wherever a moment survives, and the relaxation keeps the starting symmetry unless such an order lowers it. All this is at 0 K, for perfectly ordered crystals, without zero-point energy, spin–orbit coupling, a Hubbard U or long-range dispersion forces."}, "caution": "Some of these results are doubtful; see the notes after them.", "structure": {"cell": {"a": 6.365, "b": 11.184, "c": 8.251, "beta": 113.88}, "sites": [["Nb", "4g", 0, 0.1294, 0], ["S", "4i", 0.1654, 0, 0.2697], ["S", "4i", 0.3474, 0, 0.1174], ["Cl", "8j", 0.2069, 0.2074, 0.8087]], "relaxed_in": "PBE", "starting_structure": "a measured one from the Crystallography Open Database", "before_relaxation": {"space_group": "C2/m", "cell": {"a": 6.278, "b": 11.091, "c": 6.693, "beta": 111.06}, "sites": [["Nb", "4g", 0, 0.1295, 0], ["S", "4i", 0.1468, 0, 0.3242], ["S", "4i", 0.3441, 0, 0.1477], ["Cl", "8j", 0.2214, 0.2077, 0.7653]]}}, "values": {"volume_Å3_per_atom": 26.85, "density_g_per_cm3": 2.82, "formation_energy_eV_per_atom": -1.069, "band_gap_eV": 1.57, "least_direct_gap_eV": 1.57, "magnetic_order": "none"}, "measured": ["Measured at an unlisted temperature: a = 6.278 Å, b = 11.091 Å, c = 6.693 Å and β = 111.06° (Rijnsdorp et al., Journal of Solid State Chemistry 30, 365, 1979; COD 1522781). The relaxed volume is 23.5% larger. In the measured cell, the relaxed fractional coordinates put every atom within 0.43 Å of its measured place."], "notes_on_the_results": {"notes": ["Relaxed NbS₂Cl₂: space group C2/m, 10 atoms in the primitive cell, 26.85 Å³ per atom, 2.82 g/cm³", "Neighbours: Nb has 4 S (2 at 2.49 and 2 at 2.50 Å), 4 Cl (2 at 2.58 and 2 at 2.63 Å) and 1 Nb at 2.89 Å. S1 has 1 S at 2.02 Å and 2 Nb at 2.50 Å. S2 has 1 S at 2.02 Å and 2 Nb at 2.49 Å. Cl has 2 Nb at 2.58 and 2.63 Å (106° apart).", "The strongest bonds, judged by their lengths, form layers, and the shortest contact between those is S–S at 4.41 Å.", "DFT ends in this structure from a learned potential's guess, which lay near the starting structure.", "Formation energy: −1.069 eV per atom, from bcc Nb (space group Im-3m), orthorhombic S₈ (space group Fddd) and Cl₂ molecules.", "Magnetism: no moments survive from a start with parallel spins.", "Band gap (PBE): 1.57 eV, direct, at the zone-boundary point k = (0, 1, 0.5). The conduction bands are as low at the zone-boundary point k = (0, 1, 0), to within 0.01 eV. Here k is in the reciprocal axes of the conventional cell."], "on_the_method": {"caveats": ["Its layers, chains or molecules are all but unbound in this functional, so its volume probably depends on where the relaxation stopped."]}}, "run_times": {"this_calculation": ["PBE single point (10 atoms, 45 k-points, spin-polarised): 8 s on 4 vCPUs (AMD EPYC).", "PBE relaxation, 2 runs (10 atoms): 7 s (40 k-points, 2 steps) and 26 s (45 k-points, 15 steps) on 4 vCPUs (AMD EPYC).", "PBE relaxation (10 atoms, 180 k-points, 2 steps): 8 s on 16 vCPUs (AMD EPYC).", "PBE single point with band energies, 3 runs (10 atoms, 40 k-points): from 8 s (bands at 38 k-points) to 27 s (bands at 109 k-points) on 4 vCPUs (AMD EPYC), summing to 46 s.", "Together these used 7.9 vCPU-minutes."]}}